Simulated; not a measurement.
{"formula": "Y2Sc3Sn2", "space_group": "C2/m", "property": "Mössbauer parameters", "of": {"nucleus": "119Sn"}, "method": {"name": "r²SCAN", "program": "dft", "known_error": "In our tests its isomer shifts missed 27 measured ones by 0.12 mm/s on average, and its splittings were typically a quarter off, and too large for tin(II)."}, "notes": ["The parameters are for atoms at rest. Velocities are for the γ ray of 23.87 keV. The splitting has the sign of eQVzz, for the excited level's tabulated quadrupole moment Q of −132 mb (Stone, IAEA, INDC(NDS)-0833, 2021).", "The hyperfine field rests on the calculated magnetic order, leaves out its orbital and dipolar parts, and isn't given as a value. At Sb in Pd₂MnSb it was 15% too large (Phys. Rev. C 13, OSTI 7362589).", "The isomer shift is against CaSnO₃ or SnO₂, from the density at the nucleus by a straight line that is fitted to the measured shifts of 27 sites. How well it ranks similar crystals hasn't been tested.", "Spin–orbit coupling is left out, which can move the gradients at and beside Sn. In our tests it moved some heavy elements' by next to nothing, and Bi's in Bi₂Se₃ by over half.", "The gradients are those of the magnetic state, whose order, uneven filling of the orbitals or slight distortion can give a site a gradient or an asymmetry that the structure's symmetry forbids.", "Where the asymmetry is near 1, the signs and Vzz's axis say little.", "The remaining notes are on the crystal's structure and ground state.", "r²SCAN can give a metal moments that are too large, or that the real one lacks, and can choose the wrong order."], "structure": {"cell": {"a": 11.553, "b": 4.282, "c": 8.181, "beta": 111.9}, "sites": [["Y", "4i", 0.363, 0, 0.2129], ["Sc", "2a", 0, 0, 0], ["Sc", "4i", 0.1228, 0, 0.4397], ["Sn", "4i", 0.3383, 0, 0.7913]], "relaxed_in": "r²SCAN", "starting_structure": "a calculated one from the Alexandria database"}, "values": {"sites": {"Sn": {"isomer_shift_mm_per_s": 1.75, "quadrupole_splitting_mm_per_s": -0.63, "Vzz_1e21_V_per_m2": 6.67, "asymmetry": 0.94, "Vzz_axis": "at 85° to its shortest bond (to Sc)", "contact_hyperfine_field_T": null}}}, "ground_state": {"method": "r²SCAN", "program": "dft", "energy_above_hull_meV_per_atom": 87, "magnetic_order": "antiferromagnetic"}, "notes_on_the_results": {"notes": ["At Sn the calculation gives a contact hyperfine field of size 7.8 T.", "By Löwdin's projections, Sn's valence shell holds 1.40 s and 3.54 p electrons, of which the p orbital along the axis of Vzz holds 1.17 electrons, and the two across it 1.19 each on average. These counts move charge from anions to cations, so they compare only between sites with like neighbours, and to about 0.03 electron. In our tests an imbalance of under 0.2 electron followed the gradient poorly. In a few test crystals an s electron was worth about +3.6 mm/s of shift, and a p electron −0.4."]}, "run_times": {"this_property": ["r²SCAN single point with electric field gradients, 2 runs (14 atoms, spin-polarised): 75 s (288 k-points) and 85 s (576 k-points) on 16 vCPUs.", "r²SCAN single point (14 atoms, 288 k-points, spin-polarised): 1.7 min on 16 vCPUs (Intel Xeon).", "Together these used 70 vCPU-minutes."]}}